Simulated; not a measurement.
{"formula": "CoInGa2O6", "space_group": "C2/c", "property": "altermagnetism and spin splitting", "method": {"name": "r²SCAN+U (U = 2.3 eV on Co)", "program": "dft", "known_error": "Its classing of a given order agreed with a second analysis for all 137 antiferromagnets in our tests, so it is as sure as the calculated order and structure."}, "notes": ["These values belong to the calculated collinear order, which may well not be the real one, and another order would have others.", "The remaining notes are on the crystal's structure and ground state.", "In our tests on oxides, the gap in r²SCAN with a U missed measured ones by 0.5 eV on average, and was about as often too wide as too narrow.", "r²SCAN+U can choose the wrong magnetic order, or give one to a crystal that really has none."], "structure": {"cell": {"a": 9.642, "b": 9.2, "c": 5.286, "beta": 100.14}, "sites": [["Co", "4e", 0, 0.2225, 0.25], ["In", "4e", 0, 0.5932, 0.25], ["Ga", "8f", 0.1867, 0.0895, 0.7958], ["O", "8f", 0.1072, 0.2377, 0.5863], ["O", "8f", 0.1171, 0.4059, 0.1358], ["O", "8f", 0.1358, 0.0814, 0.1183]], "relaxed_in": "r²SCAN+U (U = 2.3 eV on Co)", "starting_structure": "a calculated one from the Alexandria database"}, "values": {"is_altermagnet": false, "largest_spin_moment_within_a_sphere_μB": 3.01}, "ground_state": {"method": "r²SCAN+U", "program": "dft", "energy_above_hull_meV_per_atom": 75, "magnetic_order": "antiferromagnetic", "kind_of_order_is_decided_in_this_method": false}, "notes_on_the_results": {"notes": ["In the calculated order, spins are opposed in half of the Co–Co pairs at 4.87 Å and in none at 5.10 Å. The real crystal's pattern can be another.", "It isn't an altermagnet, since a translation takes one spin's atoms to the other's, which makes the two spins' bands the same at every k-point. None of the orders that were searched is one."]}}